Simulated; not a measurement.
{"formula": "Ba2In3Ga4Sn", "space_group": "P-4m2", "property": "plasma frequency and Fermi velocity", "method": {"name": "r²SCAN", "program": "The DFT code and BoltzTraP2 26.3.1", "known_error": "In our tests on 28 metals, its plasma frequencies missed the measured ones by 13% in the median and were mostly too high, most of all in the magnets Fe and FeSn, at 1.7 and 2.6 times the measured."}, "notes": ["BoltzTraP2 interpolated the bands from 9072 irreducible k-points. The sums over the Fermi surface are at 300 K, without spin–orbit coupling. The plasma frequency is Drude's, unscreened. All electrons are taken to have one mean free path λ, which isn't calculated. Correlations that make electrons heavier are left out.", "The remaining notes are on the crystal's structure and ground state.", "r²SCAN puts grey tin, the reference for Sn, about 0.1 eV per atom too far below white tin, the metal (against the real difference in Mehl et al., arXiv:2010.07168). So a metal's formation energy can be about 0.1 eV too high for each Sn atom, as our fit to measured intermetallics also finds, with a wide scatter. That changes its energy above the hull only where elemental Sn is a competing phase."], "values": {"plasma_frequency_eV": 4.89, "rms_fermi_velocity_1e5_m_per_s": 9.61, "resistivity_times_mean_free_path_1e-16_ohm_m2": 20.9, "lowest_plasma_frequency_eV": 2.05, "highest_plasma_frequency_eV": 5.81, "resistivity_times_mean_free_path_along_best_axis_1e-16_ohm_m2": 15.2, "resistivity_times_mean_free_path_along_worst_axis_1e-16_ohm_m2": 84.7}, "structure": {"cell": {"a": 4.876, "c": 11.177}, "sites": [["Ba", "2g", 0, 0.5, 0.2568], ["In", "1a", 0, 0, 0], ["In", "2g", 0, 0.5, 0.6249], ["Ga", "1c", 0.5, 0.5, 0.5], ["Ga", "1d", 0, 0, 0.5], ["Ga", "2g", 0, 0.5, 0.8678], ["Sn", "1b", 0.5, 0.5, 0]], "relaxed_in": "r²SCAN", "starting_structure": "a calculated one from the Alexandria database"}, "ground_state": {"method": "r²SCAN", "program": "dft", "energy_above_hull_meV_per_atom": 29, "magnetic_order": "none"}, "notes_on_the_results": {"notes": ["The plasma frequency is 5.81 eV in the ab plane and 2.05 along c, with a root mean square of 4.89. On their own k-mesh, these sums have 0.26 states per eV and atom at the Fermi level.", "The resistivity times λ is 15.2 × 10⁻¹⁶ Ω m² in the ab plane and 84.7 along c, with a harmonic mean of 20.9."]}, "run_times": {"this_property": ["r²SCAN single point with band energies (10 atoms, 192 k-points, bands at 40 k-points): 27 s on 4 vCPUs (AMD EPYC).", "r²SCAN single point with band energies, 16 runs (10 atoms, 192 k-points): from 15 s (bands at 90 k-points) to 1.7 min (bands at 2,268 k-points) on 16 vCPUs (AMD EPYC), summing to 14 min.", "BoltzTraP2, band interpolation and Boltzmann transport, 5 runs (10 atoms, 6 bands): from 5 s (40 irreducible k-points) to 21 s (1,260 irreducible k-points) on 4 vCPUs (AMD EPYC), summing to 55 s.", "BoltzTraP2, band interpolation and Boltzmann transport, 2 runs (10 atoms, 6 bands): 75 s (3,410 irreducible k-points) and 7.0 min (9,072 irreducible k-points) on 32 vCPUs (AMD EPYC).", "Together these used 8.2 vCPU-hours."]}}